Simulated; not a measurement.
{"formula": "Li2LaNpO2Se2", "space_group": "P4mm", "property": "refractive index and optical absorption", "method": {"name": "r²SCAN by independent particles, moved to HSE06's gap, without excitons, local fields, phonons or spin–orbit coupling", "program": "dft", "known_error": "We have no test on magnets, and in our tests on 54 other crystals with direct gaps over 1.2 eV, it missed the refractive index measured below the gap by 3% on average."}, "notes": ["In a magnet one shift for all transitions is crude, and those within an ion's own shell, which colour many such crystals, are missing. With Np, spin–orbit coupling could lower the edge by anything from almost nothing to about 1.2 eV, and no value from this spectrum is corrected for that. If p, d or f levels of Np form a band edge, spin–orbit coupling mixes them, which can brighten a weak or forbidden transition, though not one that parity forbids, and can shrink the spread between polarisations. r²SCAN misplaces the f levels of La and Np, so the transitions from or to them are unreliable.", "Spin–orbit coupling, which is left out, splits a partly filled f shell, and may change the gap and this spectrum markedly.", "The onsets share the error of HSE06's gap. We have no test on such magnets, and in our tests on four magnetic dioxides of actinides HSE06 missed the measured gap by 0.3 eV on average.", "The remaining notes are on the crystal's structure and ground state.", "A partly filled 5f shell has several states in r²SCAN, and a calculation can end in one that is up to 0.1 eV per atom above the lowest, with another gap and another ranking of the magnetic orders.", "The ground state's moments on neptunium are the spins alone, without the orbital moments that spin–orbit coupling brings. The real moments on neptunium, and their order, may be quite different, or they may vanish.", "r²SCAN puts the filled 5f levels of neptunium too high and the empty ones too low, so the real gap may be much wider than r²SCAN's.", "With spin–orbit coupling a gap in r²SCAN is usually too narrow, so it needn't be nearer the real one than the gap without.", "r²SCAN can choose the wrong magnetic order, or give one to a crystal that really has none."], "structure": {"cell": {"a": 4.042, "c": 9.048}, "sites": [["Li", "2c", 0.5, 0, 0], ["La", "1a", 0, 0, 0.3693], ["Np", "1b", 0.5, 0.5, 0.6398], ["O", "2c", 0.5, 0, 0.5086], ["Se", "1a", 0, 0, 0.8314], ["Se", "1b", 0.5, 0.5, 0.1749]], "relaxed_in": "r²SCAN", "starting_structure": "a calculated one from the Open Quantum Materials Database"}, "values": {"refractive_index_at_long_wavelengths": 2.28, "electronic_permittivity": 5.22, "refractive_index_at_589_nm": 2.42, "birefringence_at_long_wavelengths": 0.035, "birefringence_at_589_nm": 0.002, "abbe_number": null, "onset_of_direct_absorption_at_1_per_μm_eV": 2.51, "onset_above_band_gap_eV": 0.26, "onset_of_direct_absorption_at_10_per_μm_eV": 3.07, "direct_absorption_at_589_nm_per_μm": 0, "efficiency_of_an_ideal_solar_cell_0.5_μm_thick_by_direct_absorption_percent": 11.7}, "ground_state": {"method": "r²SCAN", "program": "dft", "energy_above_hull_meV_per_atom": 21, "magnetic_order": "antiferromagnetic"}, "notes_on_the_results": {"notes": ["Every transition is moved up by 1.08 eV, which makes the least direct gap 2.36 eV, as in HSE06. The band gap in HSE06 is 2.26 eV, and without phonons nothing is absorbed between the two.", "The transition across r²SCAN's least direct gap is weak: its Kane energy 2|p|²/m is 0.06 eV, as a mean over polarisations (0.00 across c and 0.17 along c). The first transition at that point whose mean Kane energy is 1 eV or more lies 2.83 eV higher.", "Some polarisation reaches 1 per μm at 2.44 eV, and at 2.58 eV all of them do, a spread of 0.13 eV. By axis, it is first reached at 2.58 eV across c and 2.44 eV along c.", "Up to 9 eV, the mean ε₂, smoothed by 0.1 eV, has peaks of 1.7 at 3.1 eV, 1.2 at 4.0 eV, 8.4 at 6.0 eV and 7.2 at 6.8 eV.", "The mean index rises by 0.2231 from 656 to 486 nm, for an Abbe number of 6.4, which doesn't count, since the crystal absorbs at or near those wavelengths.", "Sunlight (AM1.5G) offers 9.6 mA/cm² above the band gap of 2.26 eV, of which a film 500 nm thick on a mirror, with no reflection at its front, absorbs 6.5 by direct transitions. With only the radiative loss of a perfect absorber with that gap, a film's efficiency would be 11.7%."]}, "run_times": {"this_property": ["HSE06 single point with band energies, 2 runs (16 atoms, 32 k-points, bands at 2 k-points, spin-polarised): 2.8 to 5.7 min each on 16 vCPUs.", "PBEsol+U single point, 2 runs (16 atoms, 8 k-points, spin-polarised): 17 to 29 s each on 4 vCPUs (Intel Xeon).", "PBEsol+U search for the lowest filling of the orbitals (16 atoms, 8 k-points, spin-polarised, light settings): 2.8 min on 4 vCPUs (Intel Xeon).", "r²SCAN single point with independent-particle optics, 2 runs (16 atoms, 128 k-points, spin-polarised): 4.2 min (1 k-point for the optics, 71 empty bands) and 59 min (107 empty bands, k·p interpolation between the k-points) on 4 vCPUs (Intel Xeon).", "Together these used 6.7 vCPU-hours."]}}